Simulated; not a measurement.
{"formula": "MgZn3O4", "space_group": "Cm", "property": "point defect", "of": {"defect": "Al on Mg's site"}, "method": {"name": "HSE06 supercell at one k-point, with the atoms held where r²SCAN left them after a search in PBEsol, and corrected for its size", "program": "VASP 6.6.1, with our DFT code for the band gap and the permittivities, and pydefect 0.10.1 for the correction", "known_error": "Twenty donors' levels were 0.13 eV from measured ones on average, but the eight deeper than 0.1 eV were 0.3 off and the worst 1.2."}, "notes": ["Charges from +1 to −1 were calculated, in a supercell of 72 atoms whose images lie 9.8 Å apart. There, at one mean-value k-point, away from Γ, VASP relaxed eight defect structures with PBEsol, and then, with r²SCAN, the best at each charge that the defect held. A relaxation stops, often at its first step in the second functional, once it is predicted to gain under 4 meV more in the first or 8 meV in the second, and that gain is counted. One that runs out of steps may have up to 50 meV left. The size correction (after Kumagai and Oba) uses a static permittivity of 7.6 to 8.6 by axis.", "Only the nearest neighbours are listed, so longer bonds may be left out.", "The remaining notes are on the crystal's structure and ground state.", "The gap of an oxide of Zn, Cd, In or tetravalent Sn in r²SCAN is often half the real one."], "caution": "Some of these results are doubtful; see the notes after them.", "values": {"host_band_gap_eV": 3.08, "stable_charges": [1, 0], "transition_levels": [{"charges": "+1/0", "above_valence_band_eV": 3.02, "below_conduction_band_eV": 0.05, "kind": "shallow donor"}]}, "structure": {"cell": {"a": 11.784, "b": 3.25, "c": 5.609, "beta": 118.43}, "sites": [["Mg", "2a", 0, 0, 0], ["Zn", "2a", 0.2474, 0, 0.9094], ["Zn", "2a", 0.4985, 0, 0.495], ["Zn", "2a", 0.7481, 0, 0.4147], ["O", "2a", 0.0565, 0, 0.7219], ["O", "2a", 0.3064, 0, 0.3042], ["O", "2a", 0.5571, 0, 0.2204], ["O", "2a", 0.8096, 0, 0.8084]], "relaxed_in": "r²SCAN", "starting_structure": "a calculated one from the Materials Project"}, "ground_state": {"method": "r²SCAN", "program": "our DFT code", "energy_above_hull_meV_per_atom": 25, "magnetic_order": "none"}, "notes_on_the_results": {"notes": ["VASP then ran HSE06 on two of the defect's structures and on the perfect cell, with the atoms held. Those are the states that were stable in r²SCAN or might become so, and the hybrid hasn't tested any other charge. The valence-band top is the perfect cell's highest level, moved by r²SCAN's step from its k-point to the true top, and the gap of 3.1 eV is HSE06's by our DFT code.", "As the Fermi level rises through the gap, the defect's charge goes from +1 to 0. (+1/0) is shallow: no deeper state of its electron was found, and a hydrogen-like model with a calculated band mass of 0.25 free-electron masses binds it by roughly 0.054 eV. No negative state was found to be stable in the gap.", "Counting from the valence-band top, the study from r²SCAN's energies, in the same gap, has (+1/0) shallow, about 0.054 eV from the conduction-band bottom by a hydrogen-like model.", "At a charge of +1, it has 4 O at 1.80 Å, where Mg had 4 O at 1.96 Å.", "In HSE06 some of the charge is in a band at a charge of 0, so that state is left out.", "At a charge of −1 the extra electrons spread widely from each of the search's usual starting structures that settled in PBEsol, whose conduction band lies too low. So four distorted starting structures were relaxed again at a k-point where that band lies 0.98 eV higher. None gave a settled structure with those electrons localised in the gap. A DX centre isn't ruled out.", "These further numbers aren't settled. A state at a charge of 0 isn't counted, since some of the charge is in a band. If it is counted, then by HSE06's own states, at +1 and 0, (+1/0) lies 0.38 eV inside the conduction band. The energy of so spread an electron depends on the cell. At its one k-point, the perfect crystal's lowest empty level lies 0.84 eV above the conduction-band bottom, and the electron gains up to 0.15 eV by exchange with itself.", "A shallow level's depth isn't the hybrid's own, since the model takes its mass and permittivity from the study in r²SCAN. HSE06 often makes so wide a gap too narrow, by a few tenths of an eV or, in the widest, by over 2 eV, so levels may lie further from one edge or both than is given, and one just inside the true gap may be missed."]}, "run_times": {"this_property": ["Our DFT code, r²SCAN single point (8 atoms, 96 k-points): 5 s on 4 vCPUs (AMD EPYC 9R45).", "Our DFT code, HSE06 single point with band energies (8 atoms, 108 k-points, bands at 1 k-point): 26 s on 16 vCPUs (AMD EPYC).", "Our DFT code, r²SCAN single point with band energies (8 atoms, 225 k-points, bands at 4 k-points): 7 s on 4 vCPUs (Intel Xeon 6975P-C).", "Our DFT code, r²SCAN DFPT Γ-point phonons, permittivity and Born charges with their ground state (8 atoms, 160 k-points, further k-points of its own for the field's response): 1.8 min on 4 vCPUs (AMD EPYC 9R45).", "pydefect, finite-size charge corrections, 8 runs: 2 to 3 s each on 4 vCPUs (AMD EPYC), summing to 23 s.", "Its runs, timed or not, include those on the perfect crystal, and the semilocal search for the defect's structures."]}}